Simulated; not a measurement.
{"formula": "Sc3Pd4Si4", "space_group": "Immm", "property": "electric field gradients and quadrupole couplings", "method": {"name": "r²SCAN", "program": "our DFT code", "known_error": "In our tests on 74 crystals, 83 quadrupole couplings of various elements lay typically 10% from the measured ones, and within 25% four times in five, though small ones can be far off."}, "notes": ["The gradients are for atoms at rest. Vzz is the tensor's principal value of largest size. A coupling is the size of eQVzz/h, for the isotope's tabulated quadrupole moment Q (Stone, IAEA, INDC(NDS)-0833, 2021). A site's number counts its element's sites in the structure's order.", "The gradient at Pd is what is left of large parts that cancel. In our repeats of gradients over 0.3 × 10²¹ V/m² that passed our other checks, our DFT code's and VASP's sizes differed by over a quarter at 3 of 36 sites of Pd and 12 of 55 of Pt."], "caution": "Some of these results are doubtful; see the notes after them.", "structure": {"cell": {"a": 3.96, "b": 6.855, "c": 13.101}, "sites": [["Sc", "2a", 0, 0, 0], ["Sc", "4j", 0.5, 0, 0.3783], ["Pd", "8l", 0, 0.2986, 0.3264], ["Si", "4h", 0, 0.1804, 0.5], ["Si", "4i", 0, 0, 0.2208]], "relaxed_in": "r²SCAN", "starting_structure": "a calculated one from the Alexandria database"}, "values": {"sites": {"Sc1": {"Vzz_1e21_V_per_m2": -1.34, "asymmetry": 0.79, "Vzz_axis": "along c (towards a neighbouring Si)", "isotope": "45Sc", "quadrupole_coupling_size_MHz": 7.15, "highest_NQR_line_MHz": 1.43}, "Sc2": {"Vzz_1e21_V_per_m2": 1.11, "asymmetry": 0.5, "Vzz_axis": "along b", "isotope": "45Sc", "quadrupole_coupling_size_MHz": 5.92, "highest_NQR_line_MHz": 1.24}, "Pd": {"Vzz_1e21_V_per_m2": -5.03, "asymmetry": 0.03, "isotope": "105Pd", "quadrupole_coupling_size_MHz": 80.3, "highest_NQR_line_MHz": 24.1}, "Si1": {"Vzz_1e21_V_per_m2": 3.17, "asymmetry": 0.17}, "Si2": {"Vzz_1e21_V_per_m2": 2.22, "asymmetry": 0.74}}}, "ground_state": {"method": "r²SCAN", "program": "our DFT code", "energy_above_hull_meV_per_atom": 6, "magnetic_order": "none"}, "notes_on_the_results": {"notes": ["At Pd, Si1 and Si2, a coarser mesh of k-points may change the gradient by up to a quarter, or by 0.04 × 10²¹ V/m² where it is small."]}, "run_times": {"this_property": ["Our DFT code, r²SCAN single point with electric field gradients (11 atoms, 1,080 k-points): 13 s on 16 vCPUs (AMD EPYC).", "Our DFT code, r²SCAN single point with electric field gradients (11 atoms, 540 k-points): 20 s on 4 vCPUs (AMD EPYC).", "Together these used 4.8 vCPU-minutes."]}}